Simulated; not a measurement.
{"title": "A matched pair for the selective deposition of Ru: Ru(tmm)(CO)₃, with BuPO₃H₂ as the inhibitor, on Ru(0001) and on Al₂O₃", "precursor": "Ru(tmm)(CO)₃ [tricarbonyl(trimethylenemethane)ruthenium]", "inhibitor": "BuPO₃H₂ [butylphosphonic acid]", "co-reactant": "H₂ [hydrogen]", "series": ["Selective deposition: Ru(tmm)(CO)₃ [tricarbonyl(trimethylenemethane)ruthenium], after each inhibitor, on two surfaces. The first is bare Ru(0001), and the second is amorphous Al₂O₃ with 7.2 OH per nm²", "Selective deposition: Ru(tmm)(CO)₃ [tricarbonyl(trimethylenemethane)ruthenium], after BuPO₃H₂ [butylphosphonic acid], on two surfaces. The first is bare Ru(0001), and the second is each member in turn"], "method": "Plane-wave PAW DFT, on periodic slabs. Learned potentials quenched any glass and proposed the poses and paths, and r²SCAN+rVV10 refined the lowest, so it gives the structures, bond lengths and charges. The other functionals' energies are single points on those structures, with hybrids only where the slab has a gap. A lower pose or path may exist, and only a few sorts of first reaction were searched. On a layer those were up to three sorts at what is left of the surface, and one attack on the inhibitor.", "known_errors": "Such calculations failed our test of whether they predict a measured selectivity. A kinetic rule, which we fixed beforehand, turned their energies into a call of growth on one surface, on the other, or with no selectivity. It was right for 22 of 50 published cases (44%), where always saying “no selectivity” is right for 25. Of the 25 selective cases it got 6 and had 3 backwards, and it called 9 of the other 25 selective. Where all the functionals agreed it was right for 19 of 38. On 24 further cases it got 11, as does that same guess. This tests the slabs, the energies and that rule together, and says nothing of any one energy's accuracy. The simpler comparisons of rates that are given here weren't tested themselves, and neither they nor the methods' agreement should be read as a forecast of whether or where a film grows. Each surface is one small, ideal patch, which is taken to stay as it is. A rate is that of the most reactive site that was found, however scarce, so a face with few such sites can seem as reactive as one with many. Steps, grain boundaries, dirt, later reactions, the precursor's decomposition in the gas and the growth of nuclei are left out, so a ratio of first steps' rates isn't a film's selectivity. This method's transition states missed our check against measurements: r²SCAN+rVV10 put 18 of 19, mostly of small molecules on silicon and metals, lower against the gas than experiments do, and was off by 0.38 eV on average (76% of their mean size, or 3.7 decades in a rate at 250 °C), and rev-vdW-DF2 by 0.30 eV (59%). A second check judged r²SCAN+rVV10's mean errors by pass marks that we fixed beforehand. Its measurements are mostly of small molecules, and its desorptions mostly of weakly bound ones, near 200 K. The 55 free-energy barriers to desorption from metals were 22% off, mostly too high, which passes, but is no better than guessing one value for all (rev-vdW-DF2 was 30% off, mostly too low, and misses). Without Au and Ag r²SCAN+rVV10's error is 32%, which would miss. The 31 on bare oxides and graphite were 18% off, which passes (rev-vdW-DF2 was 29% off, and misses). The 20 prefactors of desorption were 1.5 decades off, mostly too high, which only just passes, but is no better than guessing one value for all. The 16 free-energy barriers to a first reaction on metals were 26% off, mostly too low, which misses (rev-vdW-DF2 was 26% off, mostly too low, and misses). The 14 free-energy barriers to a layer's decomposition on metals were 51% off, mostly too high, which misses, and is no better than guessing one value for all (rev-vdW-DF2 was 50% off, and misses). The worst was four times too high, in a perfect layer that left its fragments no free site, and 3 more layers gave no value. The 10 chances that a precursor reacts at a collision were 4.2 decades off, too high in 8, which misses, and is no better than guessing one value for all (rev-vdW-DF2 was 4.0 decades off, too high in 8, and misses). About half of those references are our estimates from the dose that saturates a face, whereas the calculation is for its best site. The 12 chances that H₂ or CH₄ reacts at a collision with a metal were 1.6 decades off, too high in 12, which passes (rev-vdW-DF2 was 1.0 decades off, too high in 10, and passes). The 43 full layers' densities were 27% off, which misses. On metals the outcome was right for 42 of 43 molecules that react on heating, and 18 of 27 that leave whole, which misses. Another 5 of its slowest cases hadn't ended. No rate was checked for a precursor of Mo, Ru or Hf, on a native oxide, or for any precursor on a layer. The Al₂O₃ slab isn't in its lowest form. The values here count from the slab as it was prepared, unless they say otherwise.", "definitions": "Energies are electronic ones, in eV, with no zero-point term. A binding energy, a top and a reaction energy count from the surface and the molecule apart, and are negative where they lie lower. A reaction's top is its highest saddle, or what stands in for one, and its products may lie higher still. Its barrier is that top above the whole molecule's bound state, as it's given. No barrier was searched between that state and the gas or a path's start, so the desorption barrier is taken as the binding's size. A reaction's values are those of the site where its path was followed, and its product may lie lower at another. A table of the fastest reaction's rates takes each method's own fastest at each temperature. But on a layer each reaction's way in from the gas was followed too, and gives the top where it's the harder step. A layer's loss counts from the intact layer, with any co-reactant apart. It's that of one of the better-held molecules, so a weaker one may go sooner, and the last ones later. A method that has no value for it is given r²SCAN+rVV10's in the fates. Those and the uptakes are a freshly dosed layer's, before any co-reactant. A star marks what is bound to the surface, and ·H a molecule or ligand that has taken up a hydrogen.", "rates": {"about": "Rates are by transition-state theory, from each named method's energies on r²SCAN+rVV10's structures, with a value for each temperature. The spread is the range of the methods' logarithms. rev-vdW-DF2 and optB88-vdW are close kin, so their agreement shows little. Gases are ideal, with their translation, rigid rotation, symmetry number and spin. Calculated vibrations are r²SCAN+rVV10's harmonic ones, of the whole molecule and of the surface's light atoms that it engages. A small imaginary one counts as real, and any under 50 cm⁻¹ is raised to that. Estimated vibrations come from a rule of ours, which turns a gas's rigid motions into soft vibrations and is fitted to calculated ones, so their prefactors are only typical ones. On 919 calculated states, most of them outside that fit, it misses the free energy's thermal part by 12% on average (about 13-fold in a rate at 280 °C), and by far more with bulky ligands, so it's shifted to match a like calculated state where there is one. For a bulky precursor that is bonded or reacting on an insulator's layer, that shift instead comes from fits of ours to how tightly its structure is held, made on about 4,000 calculated states. With each face left out in turn, they miss those states' thermal part by 5% on average (about threefold in a rate at 250 °C). They're less sure in the most crowded states, and at a top that is no saddle. On a conductor's layer the same fits are used, and are less sure, since they were made on insulators. They're corrected there by half of their mean miss on the clean face, for that precursor or else for others. Every site is taken to cover 0.2 nm², to match the calculated one, to ignore its neighbours and to trap each molecule that strikes it while it's empty. Desorption follows from that by detailed balance. “At once” marks a constant over kT/h, about 10¹³ s⁻¹, where this theory fails and no spread is given. A reaction's rate is how fast an unreacted site is converted for good, if that were its only reaction. A product can fall back until its by-product leaves, or until a further step uses it up, which is assumed to take a second. Only the time that a site spends unreacted is counted, so a rate can exceed that step's. A layer's group that leaves as a molecule counts as lost only once it's in the gas. An H atom that splits off an arriving molecule on a metal is assumed not to return. The rate includes the wait for a molecule, so it can't exceed the collisions, and methods that all reach that limit may still differ on the barrier. Tunnelling, other conformers and a weakly bound molecule's free gliding are left out, so the spread isn't the whole error. These are single steps on an ideal face, and not rates of growth.", "celsius": [150, 250, 350], "pressures_Pa": {"precursor": 10, "inhibitor": 100, "co-reactant": 100}}, "surfaces": {"Ru(0001)": {"is": "bare Ru(0001)", "work_function_eV": {"r²SCAN+rVV10": 5.15}}, "Al₂O₃": {"is": "amorphous Al₂O₃ with 7.2 OH per nm²", "note": "This is one patch of 1.1 nm² of one glass, whose sites differ from each other and from other patches'.", "slab's_band_edges_from_the_vacuum_eV": {"r²SCAN+rVV10": {"highest_filled": -6.72, "lowest_empty": -2.14}, "HSE06-D3(BJ)": {"lowest_empty": -1.92}}}}, "precursor_on_the_clean_surfaces": {"Ru(0001)": {"cell": "1.01 nm², 64 atoms before the gas, 3×3 k-points and 540 eV", "doubts": ["Some of these results are doubtful; see the notes after them."], "whole_molecule": {"held_by": "10 bonds between its C and the face's Ru, 3 bonds between its Ru and the face's Ru and 1 bond between its O and the face's Ru", "shortest_distances_Å": {"its C to the face's Ru": 2.0, "its Ru to the face's Ru": 2.66, "its O to the face's Ru": 2.19}, "its_most_stretched_bond": "Ru–C, by 61%", "bader_charge_of_the_bound_molecule_e": -1.39, "binding_energy_eV": {"r²SCAN+rVV10": -4.17, "rev-vdW-DF2": -3.54, "optB88-vdW": -3.2, "spread": "0.97 eV (23%)"}, "vibrations": "calculated", "desorption": {"log10_prefactor_per_second_at_250_C": 18.9, "log10_rate_constant_per_second": {"r²SCAN+rVV10": [-32.3, -22.5, -15.8], "rev-vdW-DF2": [-24.7, -16.3, -10.7], "optB88-vdW": [-20.7, -13.1, -8.0], "spread": [11.6, 9.4, 7.8]}}}, "fastest_reaction_by_r²SCAN+rVV10_at_250_C": {"equation": "Ru(tmm)(CO)₃ → C₇H₅O₃Ru* + H*, by C–H scission", "doubts": ["Its top is the highest structure on the lowest way through all that DFT's search calculated, and may be no true saddle.", "Some of these results are doubtful; see the notes after them."], "sort": "scission of one of its C–H bonds", "lengths_at_its_top_Å": {"C–H, parting": 1.57}, "bader_charge_of_the_gas's_atoms_at_its_end_e": -1.74, "vibrations": "calculated", "log10_prefactor_per_second_at_250_C": 13.1, "notes_on_the_results": {"doubts": ["An approximate top stands in for its transition state, so its rate is rough."]}}, "other_reactions": [{"equation": "Ru(tmm)(CO)₃ → Ru(tmm)(CO)₂* + CO*", "doubts": ["Some of these results are doubtful; see the notes after them."], "notes_on_the_results": {"doubts": ["At 250 °C its product mostly falls back.", "Its top has no imaginary vibration among the atoms that were moved, so it's very flat, or needs more of the face to move.", "Its reaction energy is that of a lower form of the product, to which no way was calculated."]}}], "notes_on_the_results": {"doubts": ["The bound molecule has a bond far longer than in the gas (Ru–C, by 61%), so it's only loosely called whole. Its binding, and the barriers that count from it, are those of a molecule that has already opened or partly come apart."]}}, "Al₂O₃": {"cell": "1.11 nm², 111 atoms before the gas, 1×1 k-points and 540 eV", "whole_molecule": {"held_by": "1 bond between its O and the face's Al", "shortest_distances_Å": {"its O to the face's Al": 2.36}, "bader_charge_of_the_bound_molecule_e": 0.01, "binding_energy_eV": {"r²SCAN+rVV10": -0.78, "rev-vdW-DF2": -0.67, "optB88-vdW": -0.9, "HSE06-D3(BJ)": -0.84, "ωB97M-V": -0.81, "spread": "0.23 eV (29%)"}, "vibrations": "calculated", "desorption": {"log10_prefactor_per_second_at_250_C": 17.4, "log10_rate_constant_per_second": {"r²SCAN+rVV10": [9.4, 11.0, 12.0], "rev-vdW-DF2": [10.7, 12.0, 12.9], "optB88-vdW": [8.0, 9.8, 11.0], "HSE06-D3(BJ)": [8.8, 10.4, 11.5], "ωB97M-V": [9.1, 10.7, 11.8], "spread": [2.7, 2.2, 1.9]}}}, "fastest_reaction_by_r²SCAN+rVV10_at_250_C": {"equation": "O–H* + Ru(tmm)(CO)₃ → O–Ru(CO)₃(tmm·H)* (one of its paths)", "sort": "addition of the face's O–H to its tmm ligand and its Ru", "lengths_at_its_top_Å": {"O–H, parting": 1.19, "H–C, forming": 1.5, "Ru–O, forming": 2.18}, "bader_charge_of_the_gas's_atoms_at_its_end_e": 0.59, "vibrations": "calculated", "log10_prefactor_per_second_at_250_C": 11.8, "notes_on_the_results": {"doubts": ["A neighbouring proton served, and at the path's end its group hasn't got the reacting group's own in return."]}}, "other_reactions": [{"equation": "O–H* + Ru(tmm)(CO)₃ → O–Ru(CO)₃(tmm·H)* (one of its paths)", "doubts": ["Some of these results are doubtful; see the notes after them."], "notes_on_the_results": {"doubts": ["At 250 °C its product mostly falls back.", "A path with a saddle 0.27 eV lower was passed over, for its poorer product or its other stages.", "Its reaction energy is that of a lower form of the product, to which no way was calculated."]}}, {"equation": "Ru(tmm)(CO)₃ → Ru(tmm)(CO)₂* + CO", "r²SCAN+rVV10": {"reaction_energy_with_the_by_product_in_the_gas_eV": 0.58}, "notes_on_the_results": {"doubts": ["A path with a saddle 0.58 eV lower was passed over, for its poorer product or its other stages."]}}]}}, "inhibitor_on_the_clean_surfaces": {"Ru(0001)": {"cell": "1.01 nm², 64 atoms before the gas, 3×3 k-points and 540 eV", "whole_molecule": {"held_by": "1 bond between its O and the face's Ru", "shortest_distances_Å": {"its O to the face's Ru": 2.14}, "bader_charge_of_the_bound_molecule_e": -0.06, "binding_energy_eV": {"r²SCAN+rVV10": -1.78, "rev-vdW-DF2": -1.46, "optB88-vdW": -1.57, "spread": "0.32 eV (18%)"}, "vibrations": "calculated", "desorption": {"log10_prefactor_per_second_at_250_C": 18.9, "log10_rate_constant_per_second": {"r²SCAN+rVV10": [-2.1, 2.0, 4.7], "rev-vdW-DF2": [1.8, 5.1, 7.3], "optB88-vdW": [0.4, 4.0, 6.4], "spread": [3.9, 3.1, 2.6]}}}, "fastest_reaction_by_r²SCAN+rVV10_at_250_C": {"equation": "BuPO₃H₂ → O₂P(OH)Bu* + H*, by O–H scission", "sort": "scission of its O–H bond", "lengths_at_its_top_Å": {"O–H, parting": 1.25}, "bader_charge_of_the_gas's_atoms_at_its_end_e": -0.94, "reaction_energy_eV": {"r²SCAN+rVV10": -2.9, "rev-vdW-DF2": -2.42, "optB88-vdW": -2.52, "spread": "0.48 eV (17%)"}, "vibrations": "calculated", "log10_prefactor_per_second_at_250_C": 12.6}, "other_reactions": [{"equation": "BuPO₃H₂ → C₄H₁₀O₃P* + H*, by C–H scission", "doubts": ["Some of these results are doubtful; see the notes after them."], "r²SCAN+rVV10": {"reaction_energy_eV": -2.25}, "notes_on_the_results": {"doubts": ["On its path the molecule comes near its periodic image, so the values include that contact.", "Its reaction energy is that of a lower form of the product, to which no way was calculated."]}}]}, "Al₂O₃": {"cell": "1.11 nm², 111 atoms before the gas, 1×1 k-points and 540 eV", "whole_molecule": {"held_by": "1 bond between its O and the face's Al, 2 hydrogen bonds between its H and the face's O and 1 hydrogen bond between its O and the face's H", "shortest_distances_Å": {"its O to the face's Al": 1.85, "its H to the face's O": 1.35, "its O to the face's H": 1.85}, "its_most_stretched_bond": "O–H, by 15%", "bader_charge_of_the_bound_molecule_e": -0.11, "binding_energy_eV": {"r²SCAN+rVV10": -2.61, "rev-vdW-DF2": -2.4, "optB88-vdW": -2.61, "HSE06-D3(BJ)": -2.58, "ωB97M-V": -2.54, "spread": "0.21 eV (8%)"}, "vibrations": "calculated", "desorption": {"log10_prefactor_per_second_at_250_C": 22.2, "log10_rate_constant_per_second": {"r²SCAN+rVV10": [-8.7, -2.8, 1.2], "rev-vdW-DF2": [-6.1, -0.7, 3.0], "optB88-vdW": [-8.7, -2.8, 1.2], "HSE06-D3(BJ)": [-8.4, -2.5, 1.4], "ωB97M-V": [-7.9, -2.1, 1.8], "spread": [2.6, 2.1, 1.8]}}}, "fastest_reaction_by_r²SCAN+rVV10_at_250_C": {"equation": "OH* + BuPO₃H₂ → O₂P(OH)Bu* + H₂O (one of its paths)", "doubts": ["Some of these results are doubtful; see the notes after them."], "sort": "condensation of its O–H with the face's O–H group", "lengths_at_its_top_Å": {"O–H, parting": 1.71, "H–O, forming": 1.0, "Al–O, forming": 2.42}, "reaction_energy_with_the_by_product_in_the_gas_eV": {"r²SCAN+rVV10": -1.39, "rev-vdW-DF2": -1.21, "optB88-vdW": -1.38, "HSE06-D3(BJ)": -1.47, "ωB97M-V": -1.46, "spread": "0.26 eV (19%)"}, "the_same_with_the_product_settled_to_a_lower_form_which_the_rates_do_not_use_eV": {"r²SCAN+rVV10": -1.75, "rev-vdW-DF2": -1.56, "optB88-vdW": -1.75, "HSE06-D3(BJ)": -1.79, "ωB97M-V": -1.86, "spread": "0.30 eV (17%)"}, "desorption_barrier_of_the_by_product_eV": {"r²SCAN+rVV10": 1.06, "rev-vdW-DF2": 0.96, "optB88-vdW": 1.01, "HSE06-D3(BJ)": 0.94, "ωB97M-V": 1.0, "spread": "0.12 eV (11%)"}, "vibrations": "calculated", "log10_prefactor_per_second_at_250_C": 13.7, "notes_on_the_results": {"doubts": ["On its path the molecule comes near its periodic image, so the values include that contact."]}}, "other_reactions": [{"equation": "BuPO₃H₂ → O₂P(OH)Bu* + H*, by O–H scission", "doubts": ["Some of these results are doubtful; see the notes after them."], "notes_on_the_results": {"doubts": ["At 250 °C its product mostly falls back.", "Its reaction energy is that of a lower form of the product, to which no way was calculated."]}}, {"equation": "OH* + BuPO₃H₂ → O₂P(OH)Bu* + H₂O (one of its paths)", "doubts": ["Some of these results are doubtful; see the notes after them."], "r²SCAN+rVV10": {"reaction_energy_with_the_by_product_in_the_gas_eV": -0.49, "the_same_with_the_product_settled_to_a_lower_form_which_the_rates_do_not_use_eV": -1.19}, "notes_on_the_results": {"doubts": ["No barrier was found.", "Its rate has the by-product leave before the product takes its settled form, which has more bonds to the face. If the two go together, the reaction may last more readily than its rate says, by up to 6.3 decades in r²SCAN+rVV10 at 250 °C."]}}]}}, "inhibitor_layers": {"Ru(0001)": {"form": "a layer of PC₄H₁₀O₃ from BuPO₃H₂, held by O–Ru bonds (BuPO₃H₂ → PC₄H₁₀O₃* + ½ H₂)", "molecules_in_the_cell": 9, "molecules_per_nm2": 5.7, "height_Å": 8.9, "bonds_to_the_face": {"O–Ru": {"for_each_molecule": 2.3, "mean_Å": 2.16}}, "share_of_the_face_hidden_from_above": 1.0, "widest_opening_from_above_Å": 0.0, "widest_opening_with_one_missing_Å": 2.2, "energy_of_adding_the_first_eV": {"r²SCAN+rVV10": -2.27, "rev-vdW-DF2": -1.89, "optB88-vdW": -2.03, "spread": "0.38 eV (17%)"}, "loss_by_heat": {"equation": "2 PC₄H₁₀O₃* → P₂C₈H₁₈O₅* + H₂O*", "doubts": ["An acid's layer on a metal may also decompose by C–H scission, which wasn't searched, and so may go far sooner than this.", "Some of these results are doubtful; see the notes after them."], "vibrations": "calculated and estimated", "notes_on_the_results": {"doubts": ["By r²SCAN+rVV10 at 250 °C its product mostly falls back, so its rate of crossing is an upper limit on its decomposing by this path.", "Bonds other than its own changed too, and the energies include that.", "In 2 PC₄H₁₀O₃* → P₂C₈H₁₈O₅* + H₂O* nothing was followed to the gas. Its products lie where the path ended, which may be far above their lowest places. So the molecule may decompose nearly as fast as it crosses that top."]}}}}, "precursor_on_a_full_layer": {"Ru(0001)": {"whole_molecule": {"held_by": "no bond or hydrogen bond, going by distances", "shortest_distances_Å": {"its O to an inhibitor's H": 2.52}, "height_of_its_Ru_above_the_undisturbed_layer's_highest_heavy_atom_Å": 2.5, "bader_charge_of_the_bound_molecule_e": -0.01, "binding_energy_eV": {"r²SCAN+rVV10": -0.4, "rev-vdW-DF2": -0.33, "optB88-vdW": -0.53, "spread": "0.20 eV (50%)"}, "vibrations": "estimated", "desorption": {"log10_rate_constant_per_second": {"r²SCAN+rVV10": [12.8, "at once", "at once"], "rev-vdW-DF2": ["at once", "at once", "at once"], "optB88-vdW": [11.3, 12.5, "at once"]}}}, "notes_on_the_results": {"doubts": ["The search met a form of the layer that lies 0.36 eV below the one that it was given, and its energies count from that."]}}, "Al₂O₃": {"note": "These take the layer as given, though r²SCAN+rVV10 doesn't show it to stay at 250 or 350 °C.", "cell": "1.11 nm², with 207 atoms in the slab and its layer, 1×1 k-points and a cutoff of 540 eV", "whole_molecule": {"held_by": "no bond or hydrogen bond, going by distances", "shortest_distances_Å": {"its H to an inhibitor's H": 2.22}, "height_of_its_Ru_above_the_undisturbed_layer's_highest_heavy_atom_Å": 0.7, "bader_charge_of_the_bound_molecule_e": -0.01, "binding_energy_eV": {"r²SCAN+rVV10": -0.57, "rev-vdW-DF2": -0.49, "optB88-vdW": -0.75, "HSE06-D3(BJ)": -0.53, "ωB97M-V": -0.62, "spread": "0.26 eV (46%)"}, "vibrations": "estimated", "desorption": {"log10_rate_constant_per_second": {"r²SCAN+rVV10": [12.1, "at once", "at once"], "rev-vdW-DF2": ["at once", "at once", "at once"], "optB88-vdW": [10.0, 11.4, 12.4], "HSE06-D3(BJ)": [12.5, "at once", "at once"], "ωB97M-V": [11.5, 12.7, "at once"]}}}, "notes_on_the_results": {"doubts": ["The search met a form of the layer that lies 0.35 eV below the one that it was given, and its energies count from that."]}}}, "precursor_on_a_layer_with_one_molecule_missing": {"Ru(0001)": {"whole_molecule": {"held_by": "no bond or hydrogen bond, going by distances", "shortest_distances_Å": {"its C to an inhibitor's H": 2.7}, "height_of_its_Ru_above_the_undisturbed_layer's_highest_heavy_atom_Å": 1.3, "bader_charge_of_the_bound_molecule_e": -0.01, "binding_energy_eV": {"r²SCAN+rVV10": -0.49, "rev-vdW-DF2": -0.36, "optB88-vdW": -0.61, "spread": "0.25 eV (51%)"}, "vibrations": "estimated", "desorption": {"log10_rate_constant_per_second": {"r²SCAN+rVV10": ["at once", "at once", "at once"], "rev-vdW-DF2": ["at once", "at once", "at once"], "optB88-vdW": [11.6, 12.7, "at once"]}}}, "notes_on_the_results": {"doubts": ["The search met a form of the layer that lies 0.59 eV below the one that it was given, and its energies count from that."]}}, "Al₂O₃": {"note": "These take the layer as given, though r²SCAN+rVV10 doesn't show it to stay at 250 or 350 °C.", "cell": "1.11 nm², with 191 atoms in the slab and its layer, 1×1 k-points and a cutoff of 540 eV", "doubts": ["Some of these results are doubtful; see the notes after them."], "whole_molecule": {"held_by": "no bond or hydrogen bond, going by distances", "shortest_distances_Å": {"its H to an inhibitor's O": 2.38}, "height_of_its_Ru_above_the_undisturbed_layer's_highest_heavy_atom_Å": 0.9, "bader_charge_of_the_bound_molecule_e": 0.0, "binding_energy_eV": {"r²SCAN+rVV10": -0.6, "rev-vdW-DF2": -0.53, "optB88-vdW": -0.81, "HSE06-D3(BJ)": -0.58, "ωB97M-V": -0.65, "spread": "0.28 eV (47%)"}, "vibrations": "estimated", "desorption": {"log10_prefactor_per_second_at_250_C": 17.6, "log10_rate_constant_per_second": {"r²SCAN+rVV10": [11.8, 12.9, "at once"], "rev-vdW-DF2": [12.5, "at once", "at once"], "optB88-vdW": [9.3, 10.9, 11.9], "HSE06-D3(BJ)": [12.0, "at once", "at once"], "ωB97M-V": [11.1, 12.4, "at once"], "spread": [3.2, null, null]}}}, "fastest_reaction_by_r²SCAN+rVV10_at_250_C": {"equation": "[C₄H₁₀O₃P]* + Ru(tmm)(CO)₃ → [C₄H₁₀O₃P]Ru(tmm)(CO)₂* + CO, where the inhibitor's group is in square brackets", "sort": "an attack at a lone pair of the inhibitor's O", "lengths_at_its_top_Å": {"Ru–C, parting": 2.9, "Ru–O, forming": 2.85}, "reaction_energy_with_the_by_product_in_the_gas_eV": {"r²SCAN+rVV10": 1.24, "rev-vdW-DF2": 1.33, "optB88-vdW": 1.02, "HSE06-D3(BJ)": 1.26, "ωB97M-V": 0.86, "spread": "0.47 eV (38%)"}, "desorption_barrier_of_the_by_product_eV": {"r²SCAN+rVV10": 0.29, "rev-vdW-DF2": 0.27, "optB88-vdW": 0.37, "HSE06-D3(BJ)": 0.24, "ωB97M-V": 0.27, "spread": "0.13 eV (45%)"}, "vibrations": "estimated", "log10_prefactor_per_second_at_250_C": 13.1, "notes_on_the_results": {"doubts": ["The search met a form of the layer that lies 1.00 eV below the one that it was given, and its energies count from that."]}}, "notes_on_the_results": {"doubts": ["The search met a form of the layer that lies 1.00 eV below the one that it was given, and its energies count from that.", "D3's coefficients for Ru switch near these structures, by a step of about 0.15 eV for each such atom, so HSE06-D3(BJ)'s values are less sure."]}}}, "comparison": {"about": "These are calculated steps on ideal slabs, and no forecast of whether or where a film grows, even where the methods agree. A rule that we built on such steps called 22 of 50 published cases of selective deposition rightly (44%), where always saying “no selectivity” gets 25. What follows comes from the same states as the rates above. The precursor's uptake is how often an empty site gains it for at least a second. Where the bound molecule stays that long, every collision is assumed to count, less any that a calculated saddle before that state turns back. Otherwise it's the collisions times the chance of its likeliest reaction that leaves its central atom there. It has a range where a product can fall back or carry that atom off, or where the whole molecule, if it ignored its neighbours, would fill most sites but leaves within a second, as the further step that uses that state up takes a second or no time. Where r²SCAN+rVV10 has a by-product leave within that second, its calculated exit is the further step, and gives no range. By our own criterion the inhibitor stays where a lone molecule takes the layer's form within 100 s at 100 Pa, and then can't return to the gas within a second. A form that loses an H to a metal, or an acidic one to a bare metallic nitride's N or a metal's adsorbed O (whose hop to the metal is assumed), stays instead unless it's over 0.2 eV uphill in free energy, with that H adsorbed or gone as H₂ at 0.1 Pa, and always where we lack the H's energy. The layer is then taken to be complete, unless heat removes one of its molecules, or takes one over the top of a scission on a metal (other than a β hydrogen's), within a second, which may only thin it, and the precursor then has no rate. Nor has it where a form that wouldn't last crosses such a top, or loses one of two fragments other than H, sooner than it returns to the gas. Otherwise, where no form stays the surface is taken to be clean, though a few molecules may still break there, and where only another form does, whose layer wasn't calculated, the precursor has no rate. A layer is full by our own cut-off on what a further molecule gains, and a missing molecule's site is as it was before the inhibitor came. Further bonds, cross-links and reactions of a molecule's leftover ligands are left out, and only a few sorts of loss were searched. A form that has given off a by-product is assumed not to return, though on a hydroxylated oxide it might, by taking a neighbouring OH's proton.", "the_inhibitor's_fate": {"Ru(0001)": {"note": "These leave out a possible way of decomposing, which wasn't searched.", "rev-vdW-DF2": ["stays", "stays", "thins or decomposes"], "optB88-vdW": ["stays", "stays", "thins or decomposes"]}, "Al₂O₃": {"r²SCAN+rVV10": ["stays", "thins or decomposes", "thins or decomposes"], "rev-vdW-DF2": ["thins or decomposes", "thins or decomposes", "thins or decomposes"], "optB88-vdW": ["stays", "thins or decomposes", "thins or decomposes"], "HSE06-D3(BJ)": ["stays", "thins or decomposes", "thins or decomposes"], "ωB97M-V": ["stays", "thins or decomposes", "thins or decomposes"]}}, "log10_of_the_precursor's_uptake_on_Ru(0001)_over_that_on_Al₂O₃": {"without the inhibitor": {"r²SCAN+rVV10": ["8.6 to 10.9", "8.0 to 10.0", "7.6 to 10.6"], "rev-vdW-DF2": ["9.8 to 13.6", "9.0 to 12.2", "8.5 to 12.0"], "optB88-vdW": ["6.6 to 9.9", "6.4 to 9.1", "6.3 to 9.5"], "spread": [3.7, 3.1, 2.5]}}, "at_250_C": {"the inhibitor": "By r²SCAN+rVV10, on Ru(0001) the inhibitor stays, and on Al₂O₃ it thins or decomposes. On Ru(0001) the layer may decompose far sooner than calculated, by a scission that wasn't searched. On Ru(0001) no rate is given for the layer's loss by H₂. On Al₂O₃ heat removes a better-held molecule of the layer in very roughly 10^-3 s (BuPO₃H₂* → BuPO₃H₂, +1.9 eV), which may only thin it, as it's crowded. What that leaves can differ from the calculated gap. The film's own surface is like Ru(0001), so in this model further doses of the inhibitor would fare on the film as they do there.", "without the inhibitor": "By r²SCAN+rVV10, on Ru(0001) the precursor binds by 4.2 eV and stays, and is assumed to be taken up at every collision, which is an upper limit, as any barrier on its way in is left out. On Ru(0001) its bound state already has a bond far longer than in the gas, and so is partly reacted. On Al₂O₃ the precursor is taken up by reacting (O–H* + Ru(tmm)(CO)₃ → O–Ru(CO)₃(tmm·H)* (one of its paths)), at about 10^-6 s⁻¹, or at about 10^-4 s⁻¹ if the product of another path (O–H* + Ru(tmm)(CO)₃ → O–Ru(CO)₃(tmm·H)* (one of its paths)), which can fall back, is used up at once. Its calculated uptake is at least tenfold faster on Ru(0001) by all 3 methods."}}, "run_times": {"about": "Measured hours of all the calculations that this pair draws on, most of which other records share. A card is a GPU.", "programs": ["dft", "dft", "PET-MAD-S 1.6.0", "dft-python", "simple-dftd3 1.7"], "r²SCAN+rVV10": {"core_hours": 2300.97, "card_hours": 0.16}, "rev-vdW-DF2": {"core_hours": 313.66}, "optB88-vdW": {"core_hours": 349.56}, "HSE06-D3(BJ)": {"core_hours": 20.74, "card_hours": 0.23}, "ωB97M-V": {"core_hours": 96.59, "card_hours": 0.39}, "searches, and other runs": {"core_hours": 1562.81, "card_hours": 0.38}}}